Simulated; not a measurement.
{"formula": "Y0.733Ba0.267Si", "space_group": "Cmcm", "property": "random alloy", "of": {"alloy": "Y1-xBaxSi", "x": 0.267}, "method": {"name": "r²SCAN on a special quasirandom cell of 60 atoms, at 0 K and without the entropy of mixing", "program": "The DFT code, and icet 4.0 for the arrangement", "known_error": "We have no test on such alloys, and in our tests on eight alloys of two metals, the mixing energy missed the measured or fitted one by 17 meV per atom on average, and by 48 in Cu–Au."}, "notes": ["Neither end member was found to have moments, and the cell was calculated without spin.", "Our list of phases has no other structure of this formula, so none was compared."], "structure": {"cell": {"a": 4.461, "b": 11, "c": 3.912}, "sites": [[{"Y": 0.733, "Ba": 0.267}, "4c", 0, 0.1409, 0.25], ["Si", "4c", 0, 0.4299, 0.25]], "relaxed_in": "r²SCAN", "starting_structure": "one between the relaxed YSi and BaSi, both begun in the structure of YSi, which is a calculated one from the Materials Project"}, "values": {"mixing_energy_meV_per_atom": 130.8, "interaction_parameter_eV_per_shared_site": 1.338, "formation_energy_eV_per_atom": -0.671, "density_g_per_cm3": 4.49, "volume_Å3_per_atom": 24.0, "volume_above_vegards_law_percent": -0.6}, "ground_state": {"method": "r²SCAN", "program": "dft", "energy_above_hull_meV_per_atom": 131}, "notes_on_the_results": {"notes": ["The mixing energy takes the end members on the cell's own k-points, and would be 130.8 meV per atom with them on their usual meshes. In our tests on small cells of metals, the k-points left errors of up to 4 meV per atom in the mixing energy.", "The structure is the supercell's average, in YSi's symmetry, and the atoms lie up to 0.39 Å from its sites. A learned potential took the relaxation's first steps, and DFT finished it.", "The formation energy is relative to hcp Y (ferromagnetic in r²SCAN, unlike the real metal; the moments lower it by about 40 meV per atom), bcc Ba and diamond Si."]}, "run_times": {"this_property": ["r²SCAN single point, 14 runs: from 2 s (4 atoms, 120 k-points, spin-polarised) to 20 s (8 atoms, 210 k-points, spin-polarised, light settings) on 4 vCPUs, summing to 1.7 min.", "r²SCAN single point, 5 runs: from 5 s (8 atoms, 256 k-points, spin-polarised, light settings) to 2.3 min (60 atoms, 80 k-points) on 16 vCPUs (AMD EPYC), summing to 3.0 min.", "r²SCAN relaxation, 4 runs (4 atoms, 5 steps): from 7 s (448 k-points) to 12 s (336 k-points) on 4 vCPUs, summing to 35 s.", "r²SCAN relaxation, 3 runs (5 steps): from 12 s (4 atoms, 2,496 k-points) to 2.4 min (60 atoms, 36 k-points) on 16 vCPUs, summing to 2.8 min.", "r²SCAN single point with band energies, 4 runs (4 atoms): from 7 s (384 k-points, bands at 14 k-points) to 11 s (384 k-points, bands at 304 k-points) on 4 vCPUs (AMD EPYC), summing to 33 s.", "r²SCAN single point with band energies (4 atoms, 384 k-points, bands at 932 k-points): 8 s on 16 vCPUs (AMD EPYC).", "The learned potential PET-MAD, first guess at the structure, which DFT may not use (4 atoms): 9 s on 4 vCPUs (Intel Xeon).", "The learned potential PET-MAD, relaxations of the shaken end members, with the choice of their supercell (60 atoms): 21 s on 4 vCPUs (Intel Xeon).", "icet and the learned potential PET-MAD, search for a special quasirandom structure, and its relaxation to start DFT from (60 atoms): 27 s on 4 vCPUs (Intel Xeon).", "Together these used 1.8 vCPU-hours.", "Its runs, timed or not, include those on its pure end members."]}}